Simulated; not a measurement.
{"formula": "Ag6MgF8", "space_group": "R-3", "property": "electronic permittivity and Born charges", "method": {"name": "HSE06 perturbation theory, with the ions held, on the structure from r²SCAN", "program": "dft", "known_error": "In our tests of HSE06 on 19 crystals without moments, the electronic permittivity was typically 2% from the measured one, and at worst 35% too low."}, "notes": ["The indices and the reflectance, at normal incidence, hold well below the gap and above the vibrations, and the polarisability is by Clausius and Mossotti's relation. A single permittivity is a mean over directions, and the single index and the reflectance follow from the mean electronic permittivity. The principal indices are listed lowest first, and the birefringence is their spread.", "Tensors have x along a and y in the plane of a and b, and a Born tensor is that of the atom at its site's listed position, with a row for each direction of the field. An element's sites are numbered in the structure's order.", "The structure's stability wasn't tested in HSE06.", "The remaining notes are on the crystal's structure and ground state.", "r²SCAN puts Cu's and Ag's filled d levels too high, so such a compound's gap is typically 1 to 2 eV too narrow, and can close."], "caution": "Some of these results are doubtful; see the notes after them.", "values": {"electronic_permittivity": 3.14, "refractive_index": 1.77, "principal_refractive_indices": [1.757, 1.757, 1.806], "birefringence": 0.049, "reflectance_below_the_gap": 0.078, "electronic_polarisability_Å3_per_formula_unit": 20.2, "electronic_permittivity_tensor": [[3.09, 0, 0], [0, 3.09, 0], [0, 0, 3.26]], "born_charges_e": [{"site": "Ag", "mean": 1.36, "tensor": [[1.48, -0.08, -0.14], [-0.06, 1.29, 0], [-0.17, -0.04, 1.32]]}, {"site": "Mg", "mean": 2.21, "tensor": [[2.25, 0.07, 0], [-0.07, 2.25, 0], [0, 0, 2.12]]}, {"site": "F1", "mean": -1.35, "tensor": [[-1.4, 0.03, 0], [-0.03, -1.4, 0], [0, 0, -1.24]]}, {"site": "F2", "mean": -1.28, "tensor": [[-1.24, -0.1, -0.02], [-0.08, -1.35, -0.16], [0, -0.13, -1.26]]}]}, "structure": {"cell": {"a": 7.069, "c": 14.085}, "sites": [["Ag", "18f", 0.0004, 0.4228, 0.9063], ["Mg", "3a", 0, 0, 0], ["F", "6c", 0, 0, 0.3508], ["F", "18f", 0.0296, 0.7875, 0.9191]], "relaxed_in": "r²SCAN", "starting_structure": "a calculated one from the Alexandria database"}, "ground_state": {"method": "r²SCAN", "program": "dft", "energy_above_hull_meV_per_atom": 24, "magnetic_order": "none"}, "notes_on_the_results": {"notes": ["Where the gap without exact exchange is narrow or closed, as it is here, HSE06's electronic permittivity can be far off."]}, "run_times": {"this_property": ["HSE06 single point (15 atoms, 50 k-points): 20 s on 16 vCPUs (AMD EPYC).", "HSE06 DFPT permittivity and Born charges with their ground state (15 atoms, 50 k-points, further k-points of its own for the field's response): 83 s on 32 vCPUs (AMD EPYC).", "Together these used 50 vCPU-minutes."]}}